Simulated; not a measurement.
{"formula": "BaUMoO6", "space_group": "C2/c", "property": "magnetic ground state among collinear orders", "method": {"name": "r²SCAN+U (U = 1 eV on uranium and 2.7 eV on Mo)", "program": "dft", "known_error": "On oxides and halides of Ce and uranium we have tested it on only two measured magnets, which are too few to give its error."}, "notes": ["The moments are spins alone, and a site's is that within a sphere whose radius is about 0.4 of its atom's shortest bond. That holds only a third to three quarters of a 4d or 5d ion's spin.", "The values with spin–orbit coupling rest on a further run, with no atom moved and the spins started along c. All the others leave it out.", "The gap in r²SCAN+U may be too narrow, but a U on Mo or W can also open a gap in a crystal that is really a metal.", "With a U, an order of the d orbitals can distort a crystal far more than it really does."], "caution": "Some of these results are doubtful; see the notes after them.", "structure": {"cell": {"a": 5.68, "b": 9.456, "c": 11.308, "beta": 91.5}, "sites": [["Ba", "4a", 0, 0, 0], ["U", "4e", 0, 0.3335, 0.25], ["Mo", "4e", 0, 0.6769, 0.25], ["O", "8f", 0.1267, 0.4973, 0.8455], ["O", "8f", 0.1828, 0.1937, 0.8511], ["O", "8f", 0.1899, 0.1879, 0.347]], "relaxed_in": "r²SCAN+U (U = 1 eV on uranium and 2.7 eV on Mo)", "starting_structure": "a calculated one from the Alexandria database"}, "values": {"magnetic_order": "antiferromagnetic", "kind_of_order_is_decided_in_this_method": true, "net_moment_μB_per_formula_unit": 0.0, "site_moments_μB": {"U": [0.09, -0.09], "Mo": [1.01, -1.01]}, "with_spin_orbit": {"sizes_of_spin_moments_μB": {"Mo": 1.01}}, "without_it_on_the_same_k_points": {"sizes_of_spin_moments_μB": {"Mo": 1.01}}, "list_of_orders": [{"order": "the ground state's order (spins opposed in all of the Mo–Mo pairs at 5.52 Å and half at 6.41 Å)", "energy_meV_per_magnetic_atom": -1.2}, {"order": "spins opposed in all of the Mo–Mo pairs at 5.52 Å and none at 6.41 Å", "energy_meV_per_magnetic_atom": -1.2}, {"order": "spins opposed in all of the Mo–Mo pairs at 5.52 Å and all at 6.41 Å", "energy_meV_per_magnetic_atom": -1.2}, {"order": "spins opposed in none of the Mo–Mo pairs at 5.52 Å and all at 6.41 Å", "energy_meV_per_magnetic_atom": 0.0}, {"order": "parallel spins", "energy_meV_per_magnetic_atom": 0}]}, "ground_state": {"method": "r²SCAN+U", "program": "dft", "energy_above_hull_meV_per_atom": 126}, "notes_on_the_results": {"notes": ["By their coarse meshes of k-points, the list's energies can be several meV off.", "The crystal's relaxation began in space group P-31c with 18 atoms in the primitive cell, and didn't keep that symmetry.", "Spins are opposed in all of the Mo–Mo pairs at 5.52 Å and in none at 5.68 Å.", "This is the lowest state found from 12 collinear starts. The list's distances and energies, per Mo, are from rougher runs with fewer k-points, on the structure relaxed from parallel spins. With the full k-points, and relaxed only where that promised a gain, this state lies 1.2 meV per Mo below parallel spins. Relaxing this order promised next to no gain, so its structure is the one to which the parallel start relaxed. The list leaves out further states, from 0.0 up.", "The electrons with a U may settle in several states, and this is the lowest that a search found in this cell. The orbitals with a U have less symmetry than the starting structure, and the atoms were free to follow. A run that starts from free atoms' orbitals, with high parallel spins, ends instead in a metal. That lies 27 meV per atom above the lowest state that a search of the orbitals finds, with both on a starting guess that a learned potential had relaxed and DFT hadn't.", "The ground state's band edges weren't searched for again with spin–orbit coupling, so its gap with that may be too wide."]}}